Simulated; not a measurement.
{"formula": "AmClF", "space_group": "P4/nmm", "property": "magnetic ground state among collinear orders", "method": {"name": "r²SCAN", "program": "dft", "known_error": "On compounds of Ce, Yb and the actinides in our tests, it told rightly whether a magnet has a net moment or is an antiferromagnet in 29 of 41, and gave moments to 30 of 43 that have no magnetic order."}, "notes": ["The moments are spins alone, and a site's is that within a sphere whose radius is about 0.4 of its atom's shortest bond.", "The values with spin–orbit coupling rest on a further run, with no atom moved and the spins started along c. All the others leave it out.", "Nearly all the compounds of Am from which the hull is built are copies of like elements' compounds, so a missing competing phase is likelier than usual.", "In our tests against measurement, r²SCAN bound trivalent americium too weakly, by about 0.8 eV for each Am atom, and tetravalent by 0.4. So it can make americium divalent where it really isn't.", "r²SCAN puts the filled 5f levels of americium too high and the empty ones too low, so the real gap may be much wider than r²SCAN's, as it was by 1.5 to 2 eV in our tests of three dioxides.", "With spin–orbit coupling a gap in r²SCAN is usually too narrow, so it needn't be nearer the real one than the gap without."], "caution": "Some of these results are doubtful; see the notes after them.", "structure": {"origin_choice": 2, "cell": {"a": 4.1, "c": 7.016}, "sites": [["Am", "2c", 0.25, 0.25, 0.2119], ["Cl", "2c", 0.25, 0.25, 0.6457], ["F", "2a", 0.75, 0.25, 0]], "relaxed_in": "r²SCAN", "starting_structure": "a guess, made by putting other elements into another crystal's structure, with its cell estimated from like compounds, by learned potentials and a fit to DFT's volumes"}, "values": {"magnetic_order": "antiferromagnetic", "kind_of_order_is_decided_in_this_method": true, "net_moment_μB_per_formula_unit": 0.0, "site_moments_μB": {"Am": [6.3, -6.3]}, "with_spin_orbit": {"sizes_of_spin_moments_μB": {"Am": 6.12}}, "without_it_on_the_same_k_points": {"sizes_of_spin_moments_μB": {"Am": 6.3}}, "list_of_orders": [{"order": "the ground state's order (spins opposed in all of the Am–Am pairs at 4.10 Å, half at 4.15 Å, none at 5.80 Å and none at 7.02 Å)", "energy_meV_per_magnetic_atom": -7.5}, {"order": "spins opposed in all of the Am–Am pairs at 4.10 Å, half at 4.15 Å, none at 5.80 Å and all at 7.02 Å", "energy_meV_per_magnetic_atom": -7.0}, {"order": "spins opposed in none of the Am–Am pairs at 4.10 Å, all at 4.15 Å, none at 5.80 Å and none at 7.02 Å", "energy_meV_per_magnetic_atom": -2.9}, {"order": "spins opposed in half of the Am–Am pairs at 4.10 Å, half at 4.15 Å, all at 5.80 Å and none at 7.02 Å", "energy_meV_per_magnetic_atom": -2.8}, {"order": "parallel spins", "energy_meV_per_magnetic_atom": 0}]}, "ground_state": {"method": "r²SCAN", "program": "dft", "energy_above_hull_meV_per_atom": 0}, "notes_on_the_results": {"notes": ["By their coarse meshes of k-points, the list's energies can be several meV off.", "Spins are opposed in all of the Am–Am pairs at 4.10 Å and in half at 4.15 Å. The spins form alternating (110) layers, 2.9 Å apart. The pairs that Cl bridges at over 140° are Am–Cl–Am at 5.80 Å (142°), all parallel.", "This is the lowest state found from eight collinear starts. The list's distances and energies, per Am, are from rougher runs with fewer k-points, on the structure relaxed from parallel spins. With the full k-points, and relaxed only where that promised a gain, this state lies 7.4 meV per Am below parallel spins. Relaxing this order promised next to no gain, so its structure is the one to which the parallel start relaxed. The list leaves out further states, from −2.4 up."]}}